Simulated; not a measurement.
{"formula": "CsPbAsCl6", "space_group": "P312", "property": "relaxed structure and formation energy", "method": {"name": "r²SCAN+rVV10", "program": "dft"}, "notes": ["A learned potential took the relaxation's first steps, and DFT finished it. No distortion of lower symmetry was looked for, except any that an order of spins or orbitals brings, so the crystal may be unstable against one.", "The values with spin–orbit coupling rest on a further run, with no atom moved. All the others leave it out. In our tests on four compounds of Pb, formation energies lay 0.12 eV per atom below measured enthalpies on average without the coupling, and 0.03 below with it.", "The hull is built from a list of measured and predicted phases of these elements, in the same method. Most of those were relaxed by a learned potential and then loosely by DFT, which in a few left the potential's cell as it was.", "Without spin–orbit coupling, which lowers free atoms of Tl, Pb, Bi and Po, the cohesive energy is too high.", "The formation energy is relative to bcc Cs, fcc Pb, grey As and Cl₂ molecules.", "Our list of phases has no other structure of this formula, so none was compared.", "Without spin–orbit coupling, the gap in r²SCAN+rVV10 of a halide of Tl or Pb is typically about 10% too narrow.", "With spin–orbit coupling a gap in r²SCAN+rVV10 is usually too narrow, so it needn't be nearer the real one than the gap without."], "values": {"formation_energy_eV_per_atom": -1.337, "energy_above_hull_meV_per_atom": 119, "cohesive_energy_eV_per_atom": 2.98, "band_gap_eV": 3.48, "gap_is_direct": true, "least_direct_gap_eV": 3.48, "density_g_per_cm3": 3.26, "volume_Å3_per_atom": 35.51, "magnetic_order": "none", "formation_energy_with_spin_orbit_eV_per_atom": -1.301, "band_gap_with_spin_orbit_eV": 3.25, "least_direct_gap_with_spin_orbit_eV": 3.25, "dimensions_of_bonding": 3, "is_polar": false, "nearest_neighbours_Å": {"As–Cl": 2.51, "Pb–Cl": 2.88, "Cs–Cl": 3.42}, "neighbours": {"Cs": "6 Cl at 3.42 Å [CsCl₆ octahedron, angles 83 to 103°]", "Pb": "6 Cl at 2.88 Å [PbCl₆ octahedron, angles 75 to 95°]", "As": "6 Cl at 2.51 Å [AsCl₆ octahedron, angles 88 to 95°]", "Cl": "1 As at 2.51 Å, 1 Pb at 2.88 Å (As–Cl–Pb 98°) and 1 Cs at 3.42 Å"}, "lowest_mixture_of_other_formulas": [{"formula": "Cs3As2Cl9", "space_group": "P-3m1", "share_of_atoms": 0.518, "formation_energy_eV_per_atom": -1.607, "structure_is_from": "the Materials Project"}, {"formula": "PbCl2", "space_group": "Pnma", "share_of_atoms": 0.333, "formation_energy_eV_per_atom": -1.464, "structure_is_from": "the Materials Project"}, {"formula": "AsCl3", "space_group": "P2_12_12_1", "share_of_atoms": 0.148, "formation_energy_eV_per_atom": -0.905, "structure_is_from": "the Materials Project"}], "energy_above_that_mixture_meV_per_atom": 119}, "structure": {"cell": {"a": 7.052, "c": 7.421}, "sites": [["Cs", "1a", 0, 0, 0], ["Pb", "1d", "1/3", "2/3", 0.5], ["As", "1f", "2/3", "1/3", 0.5], ["Cl", "6l", 0.3885, 0.0404, 0.7017]], "relaxed_in": "r²SCAN+rVV10", "before_relaxation": {"source": "a calculated one from the Alexandria database", "space_group": "P312", "cell": {"a": 7.198, "c": 7.583}, "sites": [["Cs", "1a", 0, 0, 0], ["Pb", "1d", "1/3", "2/3", 0.5], ["As", "1f", "2/3", "1/3", 0.5], ["Cl", "6l", 0.3927, 0.0411, 0.6976]]}}, "notes_on_the_results": {"notes": ["Through its 6 Cl, Pb shares edges with 3 As. Through its 6 Cl, As shares edges with 3 Pb. That count leaves out Cs.", "No moments survive from a start with parallel spins.", "The band gap is direct, at A."], "on_the_method": {"known_error": "On compounds with a large volume per atom in our tests, it missed measured formation enthalpies by 0.06 eV per atom and volumes by 1.7% on average. Its competing phases and elements may have used any of our builds. Put on one zero, their energies agreed within 0.13 meV per atom in nine of ten, but about one magnetic run in fifty ended in another state."}}, "run_times": {"relaxation_and_ground_state": ["The learned potential PET-MAD, first guess at the structure, which DFT may not use (9 atoms): 10 s on 4 vCPUs (AMD EPYC).", "r²SCAN+rVV10 single point, 2 runs (9 atoms): 12 s (3×3×3 k-mesh) and 25 s (48 k-points, spin-polarised) on 4 vCPUs (Intel Xeon).", "r²SCAN+rVV10 relaxation (9 atoms, 48 k-points, 7 steps): 34 s on 4 vCPUs (Intel Xeon).", "r²SCAN+rVV10 relaxation (9 atoms, 150 k-points, 2 steps): 8 s on 16 vCPUs (Intel Xeon).", "r²SCAN+rVV10 single point with band energies, 2 runs (9 atoms, 48 k-points): 14 s (bands at 3 k-points) and 25 s (bands at 33 k-points) on 4 vCPUs (Intel Xeon).", "r²SCAN+rVV10+SOC single point with band energies, 2 runs (9 atoms, 3×3×3 k-mesh): 9 s (bands at 9 k-points) and 14 s (with a search for the band edges over many further k-points) on 16 vCPUs (Intel Xeon).", "Together these used 16 vCPU-minutes."]}}